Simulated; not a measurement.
{"formula": "Ba3Ag2Zn2P4", "space_group": "P-3m1", "property": "Seebeck coefficient against doping and temperature", "of": {"carriers": "electrons"}, "method": {"name": "Boltzmann equation at a constant relaxation time, on r²SCAN's bands with spin–orbit coupling and without rVV10", "program": "The DFT code and BoltzTraP2 26.3.1", "known_error": "In our tests on six undoped semimetals at 300 K, it had the wrong sign in four, and missed the measured coefficients by 9 to 177 μV/K. In later tests with the DFT code on ScAs and WSi₂, whose bands overlap by over 1 eV, it had the right signs, and missed their small coefficients by up to 7 μV/K. Our only test on a doped crystal whose bands overlap by over 0.1 eV in r²SCAN was Cu₃SbSe₄, which is really a semiconductor, and there it missed measured coefficients by up to 340 μV/K."}, "notes": ["BoltzTraP2 interpolated the bands from 405 k-points that symmetry leaves distinct, and misses further points near the edges by about 2 meV.", "Each mass is that of one parabolic band with as many electrons and the same conductivity or Seebeck coefficient. Those are of the electrons alone, and count the undoped crystal's own among them.", "While one sign of carrier conducts, the coefficient depends on how the relaxation time changes with energy, and not on its length. The second set of values has scattering in proportion to the density of states, which in doped crystals missed measurements by more, nearly always falling short, and sometimes had the wrong sign. Among undoped semimetals it had the measured sign in CoSi, NbP, NbAs, TaAs and ScAs, but on r²SCAN's bands not in Fe₂VAl.", "Doping only moves the Fermi level in the static crystal's bands, which is crude at 10²¹ per cm³. Phonon drag and polarons are left out, and whether the crystal can be so doped or so heated isn't calculated."], "caution": "Some of these results are doubtful; see the notes after them.", "structure": {"cell": {"a": 4.35, "c": 16.264}, "sites": [["Ba", "1a", 0, 0, 0], ["Ba", "2c", 0, 0, 0.2795], ["Ag", "2d", "1/3", "2/3", 0.1402], ["Zn", "2d", "1/3", "2/3", 0.5554], ["P", "2d", "1/3", "2/3", 0.405], ["P", "2d", "1/3", "2/3", 0.8609]], "relaxed_in": "r²SCAN+rVV10", "starting_structure": "a calculated one from the Open Quantum Materials Database"}, "values": {"net_doping_per_cm3": [1e+18, 1e+19, 1e+20, 1e+21], "seebeck_coefficient_microvolt_per_K": {"300 K": [-2, -5, -3, -38], "600 K": [8, 5, -20, -70], "900 K": [4, 1, -31, -94]}, "seebeck_coefficient_with_scattering_by_density_of_states_microvolt_per_K": {"300 K": [-19, -23, -51, -5], "600 K": [-29, -31, -33, 29], "900 K": [-18, -18, -16, 44]}, "seebeck_coefficient_by_axis_microvolt_per_K": {"a": {"300 K": [-3, -6, -3, -36], "600 K": [7, 5, -20, -69], "900 K": [5, 2, -30, -93]}, "c": {"300 K": [62, 67, 115, -88], "600 K": [50, 52, 9, -117], "900 K": [-44, -48, -106, -134]}}, "conductivity_over_relaxation_time_1e18_per_ohm_m_s": {"300 K": [13, 13, 14, 49], "600 K": [15, 15, 15, 48], "900 K": [17, 17, 18, 46]}, "conductivity_over_relaxation_time_by_axis_1e18_per_ohm_m_s": {"a": {"300 K": [20, 20, 22, 72], "600 K": [22, 22, 23, 70], "900 K": [26, 26, 26, 67]}, "c": {"300 K": [0.52, 0.49, 0.2, 4.4], "600 K": [0.48, 0.47, 0.33, 4.1], "900 K": [0.53, 0.53, 0.55, 3.7]}}, "undoped_seebeck_coefficient_microvolt_per_K": {"300 K": -2, "600 K": 8, "900 K": 5}, "undoped_seebeck_coefficient_with_scattering_by_density_of_states_microvolt_per_K": {"300 K": -18, "600 K": -29, "900 K": -18}, "undoped_seebeck_coefficient_by_axis_microvolt_per_K": {"a": {"300 K": -3, "600 K": 8, "900 K": 5}, "c": {"300 K": 62, "600 K": 50, "900 K": -43}}, "undoped_conductivity_over_relaxation_time_1e18_per_ohm_m_s": {"300 K": 13, "600 K": 15, "900 K": 17}, "undoped_conductivity_over_relaxation_time_by_axis_1e18_per_ohm_m_s": {"a": {"300 K": 20, "600 K": 22, "900 K": 26}, "c": {"300 K": 0.53, "600 K": 0.48, "900 K": 0.53}}, "undoped_carriers_of_each_sign_per_cm3": {"300 K": 3.4e+19, "600 K": 5.7e+19, "900 K": 9e+19}, "fermi_level_above_the_conduction_band_bottom_eV": {"300 K": [0.02, 0.03, 0.1, 0.39], "600 K": [0.03, 0.03, 0.1, 0.37], "900 K": [0.03, 0.03, 0.09, 0.35]}, "conductivity_mass_in_electron_masses": {"300 K": [0.14, 0.15, 0.23, 0.57], "600 K": [0.22, 0.22, 0.27, 0.59], "900 K": [0.3, 0.3, 0.34, 0.62]}, "seebeck_mass_in_electron_masses": {"300 K": [0.48, 0.46, 0.18, 1.3], "600 K": [0.37, 0.36, 0.33, 1.2], "900 K": [0.45, 0.46, 0.49, 1.2]}, "highest_power_factor_over_relaxation_time_1e10_W_per_m_K2_s": {"300 K": 7.4, "600 K": 23, "900 K": 41}, "doping_at_that_power_factor_per_cm3": {"300 K": 7e+20, "600 K": 1e+21, "900 K": 1e+21}, "seebeck_coefficient_at_that_power_factor_microvolt_per_K": {"300 K": -44, "600 K": -70, "900 K": -94}, "overlap_of_these_bands_eV": 0.12}, "ground_state": {"method": "r²SCAN+rVV10", "program": "dft", "energy_above_hull_meV_per_atom": 55, "magnetic_order": "none"}, "notes_on_the_results": {"notes": ["The undoped crystal's own electrons and holes change the coefficient by 10 μV/K or more up to 10²⁰ per cm³ at 300 K, up to 10²⁰ at 600 K and up to 10²⁰ at 900 K, and the second set's often at heavier doping and lower temperature too. Those values, of which some even have their sign reversed, hang on the overlap, and on giving electrons and holes the same relaxation time. r²SCAN can close a real gap.", "The bands have an overlap of 0.12 eV, against an overlap of 0.13 eV without spin–orbit coupling. A narrow gap or an overlap can change much with the method, and these results with it.", "Within 0.3 eV of their bottom, the conduction bands have minima at a point near k = (0.05, 0, 0.46) (one valley) and at M (3 valleys, 0.23 eV higher). Here k is in the reciprocal axes of the conventional cell. Valleys with a barrier of under 15 meV between them count as one.", "If the real crystal has a gap, even HSE06 may leave it too narrow or closed, since the structure was relaxed without one, which can move the bonds that set it.", "The undoped values hang on the overlap, and the coefficient above all on the assumption that electrons and holes have the same relaxation time. At 600 and 900 K the two sets disagree even in its sign, so the bands alone don't settle it.", "The values without an axis are for grains of all orientations side by side. It can conduct under 5% as well along c as it does at best, so the coefficient there is of little use, and a few carriers of the other sign can set it.", "The highest power factor is sought among the dopings of 10¹⁷ to 10²¹ per cm³ that give the coefficient the carriers' own sign, and leave the Fermi level within 0.5 eV of the overlap. At 600 and 900 K it is still rising at one of those limits. At 300, 600 and 900 K its coefficient is under 100 μV/K in size, so the carriers' own conduction of heat would leave a poor thermoelectric.", "The remaining notes are on the crystal's structure and ground state.", "The ground state's bands, in r²SCAN+rVV10, touch or overlap only slightly, and that functional can close a real gap."]}, "run_times": {"this_property": ["r²SCAN single point, 2 runs (11 atoms): 8 s (36 k-points) and 22 s (441 k-points) on 4 vCPUs (AMD EPYC).", "r²SCAN single point with band energies, 2 runs (11 atoms, 225 k-points): 14 s (bands at 111 k-points) and 23 s (bands at 388 k-points) on 16 vCPUs (AMD EPYC).", "r²SCAN single point with band energies, 2 runs (11 atoms, 225 k-points): 12 s (bands at 19 k-points) and 15 s (bands at 21 k-points) on 4 vCPUs (AMD EPYC).", "r²SCAN+SOC single point with band energies, 4 runs (11 atoms, 225 k-points): from 12 s (bands at 27 k-points) to 87 s (bands at 214 k-points) on 16 vCPUs, summing to 3.5 min.", "BoltzTraP2, band interpolation and Boltzmann transport (11 atoms, 9 bands, 405 irreducible k-points): 14 s on 4 vCPUs (AMD EPYC).", "BoltzTraP2, band interpolation and search for valleys (11 atoms, 9 bands, 405 irreducible k-points): 11 s on 4 vCPUs (AMD EPYC).", "Together these used 71 vCPU-minutes."]}}